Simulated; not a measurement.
{"formula": "AgAlO2", "space_group": "R-3m", "property": "dielectric response", "method": {"name": "r²SCAN perturbation theory, at 0 K", "program": "dft", "known_error": "In our tests against measurements, in r²SCAN, electronic permittivities over 5, in transition metals' compounds, were typically 16% too high (12 crystals), and static ones under 20 in those compounds were 13% off (10, mostly measured at room temperature)."}, "notes": ["The indices and the reflectance, at normal incidence, hold well below the gap and above the vibrations, and the polarisability is by Clausius and Mossotti's relation. A single permittivity is a mean over directions, and the single index and the reflectance follow from the mean electronic permittivity. The principal indices are listed lowest first, and the birefringence is their spread.", "Tensors have x along a and y in the plane of a and b, and a Born tensor is that of the atom at its site's listed position, with a row for each direction of the field.", "The listed frequencies are harmonic, at Γ and transverse, with each degenerate set given once. Stability away from Γ wasn't calculated.", "The remaining notes are on the crystal's structure and ground state.", "r²SCAN puts Cu's and Ag's filled d levels too high, so such a compound's gap is typically 0.8 to 1.5 eV too narrow, and can close."], "values": {"static_permittivity": 10.0, "electronic_permittivity": 5.31, "ionic_permittivity": 4.72, "refractive_index": 2.3, "principal_refractive_indices": [2.238, 2.337, 2.337], "birefringence": 0.099, "reflectance_below_the_gap": 0.156, "electronic_polarisability_Å3_per_formula_unit": 6.2, "static_permittivity_tensor": [[11.0, 0, 0], [0, 11.0, 0], [0, 0, 8.13]], "electronic_permittivity_tensor": [[5.46, 0, 0], [0, 5.46, 0], [0, 0, 5.01]], "born_charges_e": [{"site": "Ag", "mean": 1.17, "tensor": [[0.86, 0, 0], [0, 0.86, 0], [0, 0, 1.79]]}, {"site": "Al", "mean": 3.1, "tensor": [[3.11, 0, 0], [0, 3.11, 0], [0, 0, 3.06]]}, {"site": "O", "mean": -2.13, "tensor": [[-1.99, 0, 0], [0, -1.99, 0], [0, 0, -2.43]]}], "infrared_active_frequencies_cm-1": [96, 374, 481, 655], "permittivity_that_each_adds": [0.95, 0.11, 2.73, 0.93], "other_optical_frequencies_cm-1": [414, 712], "highest_polar_longitudinal_frequency_cm-1": 820}, "measured": ["Measured: highest zone-centre phonon 711 cm⁻¹ (3-layer polytype, powder, Raman)."], "structure": {"cell": {"a": 2.88, "c": 18.39}, "sites": [["Ag", "3a", 0, 0, 0], ["Al", "3b", 0, 0, 0.5], ["O", "6c", 0, 0, 0.1148]], "relaxed_in": "r²SCAN", "starting_structure": "a calculated one from the Materials Cloud three-dimensional crystals database, as copied in the data set Massive Atomic Diversity"}, "ground_state": {"method": "r²SCAN", "program": "dft", "energy_above_hull_meV_per_atom": 0, "magnetic_order": "none"}, "notes_on_the_results": {"notes": ["Of the 4.72 that the ions add to the mean permittivity, 2.73 comes from the vibration at 481 cm⁻¹ (kinetic energy 51% Al and 49% O), 0.95 from that at 96 cm⁻¹ (35% Ag, 32% Al and 32% O) and 0.93 from that at 655 cm⁻¹ (52% O and 48% Al). The polar vibrations' mean frequency, weighted by what each adds and taken over inverse squares, is 200 cm⁻¹.", "The lowest optical vibration's kinetic energy is 35% Ag, 32% Al and 32% O, and the highest one's 100% O.", "The structure's symmetry forbids piezoelectricity."]}, "run_times": {"this_property": ["r²SCAN DFPT Γ-point phonons, permittivity and Born charges with their ground state (4 atoms, 256 k-points, 256-point k-mesh for the field's response in a reduced basis): 69 s on 4 vCPUs (AMD EPYC)."]}}